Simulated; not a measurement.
{"formula": "PbPdTeO6", "space_group": "P-31c", "property": "refractive index and optical absorption", "method": {"name": "r²SCAN by independent particles, moved to HSE06's gap, without excitons, local fields, phonons or spin–orbit coupling", "program": "dft", "known_error": "In our tests on 54 crystals with direct gaps over 1.2 eV, it missed the refractive index measured below the gap by 3% on average, while Abbe numbers were about a quarter too high, and absorption near the edge was often only half the measured."}, "notes": ["If p, d or f levels of Pb and Te form a band edge, spin–orbit coupling mixes them, which can brighten a weak or forbidden transition, though not one that parity forbids.", "The onsets share the error of HSE06's gap. We have no test on such crystals, and in our tests on nine compounds of Pd, Pt or Ir without moments, none an oxide, fluoride or chloride, HSE06 missed the measured gap by 0.3 eV on average, either way.", "Coordinates of k are in the reciprocal axes of the conventional cell.", "The remaining notes are on the crystal's structure and ground state.", "In our tests on compounds of Rh, Ir, Pd, Pt or Au with oxygen or a halogen, the gap in r²SCAN was typically 30 to 50% narrower than HSE06's, which may itself be too wide."], "caution": "Some of these results are doubtful; see the notes after them.", "structure": {"cell": {"a": 5.213, "c": 10.856}, "sites": [["Pb", "2b", 0, 0, 0], ["Pd", "2c", "1/3", "2/3", 0.25], ["Te", "2d", "2/3", "1/3", 0.25], ["O", "12i", 0.0087, 0.3758, 0.6499]], "relaxed_in": "r²SCAN", "starting_structure": "a calculated one from the Alexandria database"}, "values": {"refractive_index_at_long_wavelengths": 2.39, "electronic_permittivity": 5.72, "refractive_index_at_589_nm": 2.62, "refractive_index_at_589_nm_by_polarisation": {"across c": 2.66, "along c": 2.52}, "birefringence_at_long_wavelengths": 0.128, "birefringence_at_589_nm": 0.137, "abbe_number": null, "onset_of_direct_absorption_at_1_per_μm_eV": 2.66, "onset_above_band_gap_eV": 0.39, "onset_of_direct_absorption_at_10_per_μm_eV": 2.74, "direct_absorption_at_589_nm_per_μm": 0, "efficiency_of_an_ideal_solar_cell_0.5_μm_thick_by_direct_absorption_percent": 7.9}, "ground_state": {"method": "r²SCAN", "program": "dft", "energy_above_hull_meV_per_atom": 0, "magnetic_order": "none"}, "notes_on_the_results": {"notes": ["Every transition is moved up by 0.92 eV, which makes the least direct gap 2.66 eV, as in HSE06. The band gap in HSE06 is 2.27 eV, and without phonons nothing is absorbed between the two.", "The transition across r²SCAN's least direct gap, at a point near k = (0.62, −0.25, 0.25), is weak: its Kane energy 2|p|²/m is 0.06 eV, as a mean over polarisations (0.06 across c and 0.08 along c). The first transition at that point whose mean Kane energy is 1 eV or more lies 2.69 eV higher. But absorption is strong just above that gap, so the transition across the least direct gap doesn't describe the edge.", "Up to 10 eV, the mean ε₂, smoothed by 0.1 eV, has 5 peaks, of which the lowest in energy and the most prominent are 5.8 at 3.4 eV, 5.5 at 4.5 eV, 6.1 at 5.1 eV and 4.2 at 8.1 eV.", "The mean index rises by 0.3261 from 656 to 486 nm, for an Abbe number of 5.0, which doesn't count, since the crystal absorbs at or near those wavelengths.", "Sunlight (AM1.5G) offers 9.5 mA/cm² above the band gap of 2.27 eV, of which a film 500 nm thick on a mirror, with no reflection at its front, absorbs 4.4 by direct transitions. With only the radiative loss of a perfect absorber with that gap, a film's efficiency would be 7.9%. With so indirect a gap a real film also absorbs with a phonon's help, as silicon does, and could be far more efficient.", "Spin–orbit coupling, which is left out, narrows the least direct gap by 0.05 eV, and may move the onsets by as much."]}, "run_times": {"this_property": ["HSE06 single point with band energies (18 atoms, 48 k-points, bands at 3 k-points): 19 s on 16 vCPUs (AMD EPYC).", "r²SCAN single point with independent-particle optics (18 atoms, 75 k-points, 149 bands, k·p interpolation between the k-points): 54 s on 4 vCPUs (Intel Xeon).", "r²SCAN single point with independent-particle optics (18 atoms, 75 k-points, 1 k-point for the optics, 37 empty bands): 19 s on 4 vCPUs (Intel Xeon).", "Together these used 9.9 vCPU-minutes."]}}